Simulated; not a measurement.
{"formula": "Ta2N", "space_group": "P-31m", "property": "core-level binding energy in X-ray photoemission", "of": {"line": "Ta 4f7/2"}, "method": {"name": "HSE06 without the valence electrons' spin–orbit coupling, with a core electron lifted to the Fermi level on one atom in a supercell of 54 atoms, and the valence electrons relaxed (ΔSCF)", "program": "dft", "known_error": "In our tests without moments, this calculation in HSE06 put 15 measured lines of elements past Ti too low by 0.4 to 2.8 eV, so only differences between one element's crystals should be set against measurements."}, "notes": ["By the DFT code's own estimate, its PAW data for the atom with the hole could move these energies by up to 0.25 eV.", "The energies are the calculation's own, with no measured line to set their scale. In the supercell, the DFT code's search for a lower state of the electrons was off. Satellites, vibrations and surfaces are left out."], "values": {"binding_energy_from_the_fermi_level_eV": 23.02, "counted_from": "the Fermi level"}, "structure": {"cell": {"a": 5.292, "c": 4.928}, "sites": [["Ta", "6k", 0.3333, 0, 0.2466], ["N", "1a", 0, 0, 0], ["N", "2d", "1/3", "2/3", 0.5]], "relaxed_in": "r²SCAN", "starting_structure": "a calculated one from the Materials Project"}, "ground_state": {"method": "r²SCAN", "program": "dft", "energy_above_hull_meV_per_atom": 0, "magnetic_order": "none"}, "notes_on_the_results": {"notes": ["The same calculation in plain r²SCAN gives 23.63 eV. Part of that difference is the core's own, and alike in all of the element's crystals."]}, "run_times": {"this_property": ["HSE06 single point (9 atoms, 288 k-points): 58 s on 16 vCPUs (AMD EPYC).", "HSE06 ΔSCF core-level binding energy from a ground state and a spin-polarised core-hole run (54 atoms, 48 k-points): 57 min on 32 vCPUs (Intel Xeon).", "r²SCAN single point (9 atoms, 288 k-points): 8 s on 4 vCPUs (AMD EPYC).", "r²SCAN ΔSCF core-level binding energy from a ground state and a spin-polarised core-hole run (54 atoms, 48 k-points): 2.8 min on 16 vCPUs (AMD EPYC).", "Together these used 31 vCPU-hours."]}}